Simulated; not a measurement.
{"formula": "Pt3Al", "space_group": "P4/mbm", "property": "electric field gradients and quadrupole couplings", "method": {"name": "r²SCAN", "program": "dft", "known_error": "In our tests on 74 crystals, 83 quadrupole couplings of various elements lay typically 10% from the measured ones, and within 25% four times in five, though small ones can be far off."}, "notes": ["The gradients are for atoms at rest. Vzz is the tensor's principal value of largest size. A coupling is the size of eQVzz/h, for the isotope's tabulated quadrupole moment Q (Stone, IAEA, INDC(NDS)-0833, 2021). A site's number counts its element's sites in the structure's order.", "Spin–orbit coupling is left out, which can move the gradients at and beside Pt. In our tests it moved some heavy elements' by next to nothing, and Bi's in Bi₂Se₃ by over half."], "caution": "Some of these results are doubtful; see the notes after them.", "structure": {"cell": {"a": 5.473, "c": 7.879}, "sites": [["Pt", "4e", 0, 0, 0.246], ["Pt", "4g", 0.1896, 0.6896, 0], ["Pt", "4h", 0.2649, 0.7649, 0.5], ["Al", "4f", 0, 0.5, 0.2632]], "relaxed_in": "r²SCAN", "starting_structure": "a calculated one from the Materials Project"}, "values": {"sites": {"Pt1": {"Vzz_1e21_V_per_m2": null}, "Pt2": {"Vzz_1e21_V_per_m2": null}, "Pt3": {"Vzz_1e21_V_per_m2": null}, "Al": {"Vzz_1e21_V_per_m2": -1.09, "asymmetry": 0.92, "Vzz_axis": "along c", "isotope": "27Al", "quadrupole_coupling_size_MHz": 3.85, "highest_NQR_line_MHz": 1.03}}}, "ground_state": {"method": "r²SCAN", "program": "dft", "energy_above_hull_meV_per_atom": 0, "magnetic_order": "none"}, "notes_on_the_results": {"notes": ["In 10²¹ V/m², Vzz comes out as −9.09 (asymmetry 0.00) at Pt1, −5.7 (asymmetry 0.63) at Pt2 and −9.01 (asymmetry 0.48) at Pt3. That isn't given as a value, since it's what is left of large parts that cancel, on which our codes have disagreed.", "By Löwdin's projections, Al's p orbital along the axis of Vzz holds 0.78 electrons, and the two across it 0.74 each on average. These counts move charge from anions to cations, so they compare only between sites with like neighbours, and to about 0.03 electron. So small an imbalance says little about the gradient.", "Where the asymmetry is near 1, Vzz's sign and axis say little."]}, "run_times": {"this_property": ["r²SCAN single point with electric field gradients (16 atoms, 810 k-points): 18 s on 16 vCPUs (Intel Xeon).", "r²SCAN single point with electric field gradients (16 atoms, 392 k-points): 30 s on 4 vCPUs (Intel Xeon).", "r²SCAN single point (16 atoms, 392 k-points): 39 s on 4 vCPUs (Intel Xeon).", "Together these used 9.4 vCPU-minutes."]}}